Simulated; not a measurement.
{"formula": "MnNiP2", "space_group": "Pmc2_1", "property": "plasma frequency and Fermi velocity", "method": {"name": "r²SCAN", "program": "The DFT code and BoltzTraP2 26.3.1", "known_error": "In our tests on 28 metals, its plasma frequencies missed the measured ones by 13% in the median and were mostly too high, most of all in the magnets Fe and FeSn, at 1.7 and 2.6 times the measured."}, "notes": ["BoltzTraP2 interpolated the bands from 480 irreducible k-points. The sums over the Fermi surface are at 300 K, without spin–orbit coupling. The plasma frequency is Drude's, unscreened. All electrons are taken to have one mean free path λ, which isn't calculated. Correlations that make electrons heavier are left out.", "These are the figures of the magnetic order that is given, and can change much with that order.", "The remaining notes are on the crystal's structure and ground state.", "r²SCAN can give a metal moments that are too large, or that the real one lacks, and can choose the wrong order."], "structure": {"cell": {"a": 3.263, "b": 5.726, "c": 5.184}, "sites": [["Mn", "2a", 0, 0.0562, 0], ["Ni", "2b", 0.5, 0.4563, -0.0084], ["P", "2a", 0, 0.3233, 0.684], ["P", "2b", 0.5, 0.1718, 0.2989]], "relaxed_in": "r²SCAN", "starting_structure": "a calculated one from the Materials Project"}, "values": {"plasma_frequency_eV": 2.4, "rms_fermi_velocity_1e5_m_per_s": 2.75, "resistivity_times_mean_free_path_1e-16_ohm_m2": 25.1, "lowest_plasma_frequency_eV": 1.41, "highest_plasma_frequency_eV": 2.97, "resistivity_times_mean_free_path_along_best_axis_1e-16_ohm_m2": 16.1, "resistivity_times_mean_free_path_along_worst_axis_1e-16_ohm_m2": 64.5}, "ground_state": {"method": "r²SCAN", "program": "dft", "energy_above_hull_meV_per_atom": 53, "magnetic_order": "antiferromagnetic"}, "notes_on_the_results": {"notes": ["The plasma frequency is 2.97 eV along c, 2.56 along a and 1.41 along b, with a root mean square of 2.40. On their own k-mesh, these sums have 0.35 states per eV and atom at the Fermi level.", "The resistivity times λ is 16.1 × 10⁻¹⁶ Ω m² along c, 23.9 along a and 64.5 along b, with a harmonic mean of 25.1."]}, "run_times": {"this_property": ["r²SCAN single point with band energies, 5 runs (16 atoms, 462 k-points, spin-polarised): from 41 s (bands at 78 k-points) to 84 s (bands at 320 k-points) on 16 vCPUs (AMD EPYC), summing to 5.7 min.", "BoltzTraP2, band interpolation and Boltzmann transport, 3 runs (16 atoms, 16 bands): from 3 s (78 irreducible k-points) to 7 s (480 irreducible k-points) on 4 vCPUs (AMD EPYC), summing to 15 s.", "Together these used 92 vCPU-minutes."]}}